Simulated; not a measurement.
{"formula": "Sr18La2MgRu9O40", "space_group": "C2/m", "property": "band gap", "method": {"name": "HSE06, without phonons or spin–orbit coupling", "program": "dft", "known_error": "In our tests HSE06 and r²SCAN disagreed on which magnets are half-metals, as on Co₂MnSi and Co₂FeSi, and we have no test of one spin's gap against measurement."}, "notes": ["HSE06 exaggerates a metal's splitting of the spins, and can make a half-metal of one that really has no such gap, or no moments.", "The calculation keeps the crystal's symmetry, so it could miss a gap that needs orbitals or charges to order, or atoms to pair.", "Spin–orbit coupling, which is left out, can open a gap in a partly filled 4d or 5d shell.", "The remaining notes are on the crystal's structure and ground state.", "Without a U, r²SCAN can turn an insulating oxide or halide with moments into a metal.", "r²SCAN can give a metal moments that are too large, or that the real one lacks, and can choose the wrong order."], "caution": "The crystal's structure or ground state is in some doubt; see the notes after the results.", "values": {"band_gap_eV": 0.0, "gap_of_one_spin_eV": 1.43}, "structure": {"cell": {"a": 5.5, "b": 5.5, "c": 63.363, "beta": 90.02}, "sites": [["Sr", "4i", 0.0017, 0, 0.8712], ["Sr", "4i", 0.0001, 0, 0.5292], ["Sr", "4i", 0.001, 0, 0.7295], ["Sr", "4i", -0.0007, 0, 0.329], ["Sr", "4i", 0.0019, 0, 0.9291], ["Sr", "4i", 0.4994, 0, 0.3707], ["Sr", "4i", 0.5003, 0, 0.5709], ["Sr", "4i", 0.5012, 0, 0.7711], ["Sr", "4i", 0.4986, 0, 0.1704], ["La", "4i", 0.4899, 0, 0.0273], ["Mg", "2a", 0, 0, 0], ["Ru", "2d", 0, 0.5, 0.5], ["Ru", "4i", 0.0004, 0, 0.6001], ["Ru", "4i", -0.0013, 0, 0.1997], ["Ru", "4i", 0.5008, 0, 0.7002], ["Ru", "4i", 0.5017, 0, 0.9004], ["O", "4e", 0.25, 0.25, 0], ["O", "4f", 0.25, 0.25, 0.5], ["O", "4i", -0.0011, 0, 0.2321], ["O", "4i", -0.0006, 0, 0.3675], ["O", "4i", 0.0003, 0, 0.5677], ["O", "4i", -0.0014, 0, 0.1673], ["O", "4i", 0.012, 0, 0.034], ["O", "4i", 0.501, 0, 0.7326], ["O", "4i", 0.5016, 0, 0.8681], ["O", "4i", 0.4993, 0, 0.3322], ["O", "4i", 0.5001, 0, 0.5324], ["O", "4i", 0.5013, 0, 0.9332], ["O", "8j", 0.2519, 0.2502, 0.9002], ["O", "8j", 0.2513, 0.25, 0.8003], ["O", "8j", 0.2496, 0.25, 0.3999], ["O", "8j", 0.2508, 0.25, 0.7002]], "relaxed_in": "r²SCAN", "starting_structure": "a calculated one from the Materials Project"}, "ground_state": {"method": "r²SCAN", "program": "dft", "energy_above_hull_meV_per_atom": 16, "band_gap_eV": 0.0, "magnetic_order": "ferromagnetic", "kind_of_order_is_decided_in_this_method": false}, "notes_on_the_results": {"notes": ["It is a half-metal in HSE06: the majority spin has a gap of 1.43 eV, with the Fermi level about 0.8 eV above the gap's lower edge.", "In r²SCAN it is a half-metal too.", "The remaining notes are on the crystal's structure and ground state.", "The magnetic order is undecided, since the lowest states are too close to rank with confidence.", "The ground state leaves out spin–orbit coupling, which is strong on Ru, and can change or remove the moments, and with them the order and any gap."]}, "run_times": {"this_property": ["HSE06 single point with band energies (70 atoms, 15 k-points, bands at 3 k-points, spin-polarised): 4.5 h on 32 vCPUs (Intel Xeon).", "PBEsol+U single point, unfinished (70 atoms, 15 k-points, spin-polarised): 75 min on 16 vCPUs (AMD EPYC).", "HSE06 single point (70 atoms, 15 k-points, spin-polarised): 2.5 h on 32 vCPUs (Intel Xeon).", "Together these used 243 vCPU-hours."]}}